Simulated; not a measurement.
{"formula": "Ba2MoF8", "space_group": "C2/m", "property": "a calculation that gave no result", "of": {"calculation": "magnetocrystalline anisotropy", "settings": {"functional": "r2SCAN", "self-consistent": false}}, "method": {"name": "magnetocrystalline anisotropy, for the crystal as relaxed in r²SCAN+U (U = 2.7 eV on Mo)", "program": "dft"}, "notes": ["The remaining notes are on the crystal's structure and ground state.", "The gap in r²SCAN+U may be too narrow, but a U on Mo or W can also open a gap in a crystal that is really a metal.", "r²SCAN+U can choose the wrong magnetic order, or give one to a crystal that really has none."], "caution": "The crystal's structure or ground state is in some doubt; see the notes after the results.", "structure": {"cell": {"a": 10.755, "b": 7.99, "c": 4.962, "beta": 109.28}, "sites": [["Ba", "4i", 0.3367, 0, 0.6404], ["Mo", "2a", 0, 0, 0], ["F", "4i", 0.1107, 0, 0.7652], ["F", "4i", 0.4107, 0, 0.1924], ["F", "8j", 0.1224, 0.168, 0.2492]], "relaxed_in": "r²SCAN+U (U = 2.7 eV on Mo)", "starting_structure": "a calculated one from the Alexandria database"}, "ground_state": {"method": "r²SCAN+U", "program": "dft", "energy_above_hull_meV_per_atom": 26, "magnetic_order": "ferromagnetic", "kind_of_order_is_decided_in_this_method": false}, "notes_on_the_results": {"notes": ["The anisotropy is not settled, since second variation couldn't be solved, and self-consistent runs alone aren't made for an order of so low a symmetry. The finest k-mesh has 90 points, with a smearing of 0.05 eV.", "The remaining notes are on the crystal's structure and ground state.", "The magnetic order is undecided, since the lowest states are too close to rank with confidence.", "The gap depends on the order: in r²SCAN+U and on the same k-points, another state, with opposed spins and no net moment, has a gap that is 0.09 eV wider."]}, "run_times": {"this_calculation": ["r²SCAN single point with force-theorem magnetic anisotropy, stopped by an error (11 atoms, 60 k-points, spin-polarised): 19 s on 16 vCPUs (AMD EPYC).", "r²SCAN single point, 2 runs (11 atoms, spin-polarised): 30 s (60 k-points) and 42 s (90 k-points) on 4 vCPUs (AMD EPYC).", "pymatgen, Ewald sums of magnetic dipoles: 1 s on 4 vCPUs (Intel Xeon).", "Together these used 9.9 vCPU-minutes."]}}